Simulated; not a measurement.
{"formula": "BaZnOTe", "space_group": "P3m1", "property": "band gap", "method": {"name": "HSE06, without phonons or spin–orbit coupling, but for the values that name the coupling", "program": "dft", "known_error": "In our tests on 150 semiconductors to which it gave 1 to 4 eV, HSE06 missed the measured gap by 0.3 eV on average, and was up to about 1 eV too narrow in ionic ones."}, "notes": ["The change that spin–orbit coupling makes to the gap is from HSE06 made self-consistent with it.", "In our tests on 16 gaps under 4 eV, HSE06 with the coupling was 0.2 eV narrower than measured on average, and it can be 1 eV narrower in an ionic crystal."], "values": {"band_gap_eV": 2.9, "gap_type": "direct", "valence_top_at": "Γ", "conduction_bottom_at": "Γ", "least_direct_gap_eV": 2.9, "band_gap_with_spin_orbit_eV": 2.62, "least_direct_gap_with_spin_orbit_eV": 2.62}, "structure": {"cell": {"a": 4.319, "c": 6.237}, "sites": [["Ba", "1a", 0, 0, 0], ["Zn", "1b", "1/3", "2/3", 0.4026], ["O", "1b", "1/3", "2/3", 0.0997], ["Te", "1c", "2/3", "1/3", 0.5599]], "relaxed_in": "r²SCAN+rVV10", "starting_structure": "a calculated one from the Alexandria database"}, "ground_state": {"method": "r²SCAN+rVV10", "program": "dft", "energy_above_hull_meV_per_atom": 48, "band_gap_eV": 2.46, "band_gap_with_spin_orbit_eV": 2.21, "magnetic_order": "none"}, "notes_on_the_results": {"notes": ["The remaining notes are on the crystal's structure and ground state.", "Another structure of this formula, one from Alexandria in space group P6_3mc, lies 14 meV per atom below the crystal."]}, "run_times": {"this_property": ["HSE06 single point with band energies (4 atoms, 108 k-points, bands at 1 k-point): 9 s on 16 vCPUs (AMD EPYC).", "HSE06 single point (4 atoms, 36 k-points): 6 s on 16 vCPUs (AMD EPYC).", "HSE06+SOC single point (4 atoms, 36 k-points): 18 s on 16 vCPUs (AMD EPYC).", "Together these used 8.8 vCPU-minutes."]}}